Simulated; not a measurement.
{"formula": "BaReH9", "space_group": "Cmcm", "property": "large polarons", "method": {"name": "r²SCAN, by Fröhlich's model and Feynman's solution of it, from the band masses, the Born charges and the vibrations at Γ", "program": "dft", "known_error": "In our tests on six simple semiconductors and halides, the electrons' coupling lay within 20% of the value that follows from measurements in five (listed by Devreese, arXiv:cond-mat/0004497) and was half of it in CuCl (whose measured phonon we took from memory), and holes, edges of d or f bands and compounds of Pb, Bi or Po weren't tested."}, "notes": ["Spin–orbit coupling is left out. Where an edge is made of the levels of Re, other than s levels, it can change that carrier's mass severalfold, and the other values change with the mass.", "Masses are in electron masses, at the polar phonons' energy from each band edge, and α is the Fröhlich coupling. The model leaves out short-range forces, which can trap a carrier whatever its α.", "The remaining notes are on the crystal's structure and ground state.", "The gap in r²SCAN is typically 20 to 30% too narrow, by our tests.", "With spin–orbit coupling a gap in r²SCAN is usually too narrow, so it needn't be nearer the real one than the gap without."], "caution": "Some of these results are doubtful; see the notes after them.", "values": {"electron_frohlich_coupling": 5.29, "electron_polaron_binding_meV": 140, "electron_polaron_mass_m_e": null, "hole_frohlich_coupling": 4.72, "hole_polaron_binding_meV": 124, "hole_polaron_mass_m_e": null, "mean_longitudinal_polar_phonon_meV": 24}, "structure": {"cell": {"a": 5.287, "b": 9.145, "c": 9.363}, "sites": [["Ba", "4a", 0, 0, 0], ["Re", "4c", 0, 0.3334, 0.25], ["H", "4c", 0, 0.1527, 0.25], ["H", "8f", 0, 0.4234, 0.0946], ["H", "8g", 0.225, 0.4652, 0.25], ["H", "16h", 0.2281, 0.2656, 0.1411]], "relaxed_in": "r²SCAN", "starting_structure": "a calculated one from the Open Quantum Materials Database"}, "ground_state": {"method": "r²SCAN", "program": "dft", "energy_above_hull_meV_per_atom": 0, "magnetic_order": "none"}, "notes_on_the_results": {"notes": ["ε∞ is 3.56 and ε₀ is 10.7, and 1/ε∞ − 1/ε₀, as a mean over directions, is 0.188. The longitudinal polar modes that screen most lie between 16 and 96 meV. One mean stands for them only roughly.", "Electrons, at Γ: the conductivity mass is 1.1, and α uses ⟨√m⟩² = 1.2. Summed over the polar modes, α is 5.29, and with a mean phonon of 24 meV the length √(ħ/2mω) is 11.4 Å. The polaron is bound by 140 meV, and its mass is 7.1. With the band's anisotropy, the coupling is taken to add to the polaron's mass as α = 5.91 would in a round band. By direction and band, the masses run from about 0.64 to 2.5 or more, so one mass stands for them only roughly. The polaron's mass counts as no value, since at so strong a coupling it rises steeply with any error in α, and the carrier may trap itself.", "Holes, at Γ: the conductivity mass is 0.85, and α uses ⟨√m⟩² = 0.97. Summed over the polar modes, α is 4.72, and with a mean phonon of 24 meV the length √(ħ/2mω) is 12.7 Å. The polaron is bound by 124 meV, and its mass is 4.4. With the band's anisotropy, the coupling is taken to add to the polaron's mass as α = 5.56 would in a round band. By direction and band, the masses run from about 0.42 to 2.1 or more, so one mass stands for them only roughly. The polaron's mass counts as no value, since at so strong a coupling it rises steeply with any error in α, and the carrier may trap itself."]}, "run_times": {"this_property": ["r²SCAN DFPT Γ-point phonons, permittivity and Born charges with their ground state (22 atoms, 48 k-points, further k-points of its own for the field's response): 34 s on 16 vCPUs (Intel Xeon).", "r²SCAN single point with band energies (22 atoms, 48 k-points, bands at 56 k-points): 4 s on 16 vCPUs (AMD EPYC).", "r²SCAN single point with band energies (22 atoms, 48 k-points, bands at 6 k-points): 16 s on 4 vCPUs (Intel Xeon).", "Together these used 11 vCPU-minutes."]}}